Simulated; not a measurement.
{"formula": "Sc2Ru5ZnB2", "space_group": "P4/mbm", "property": "optical response and colour of a metal", "method": {"name": "r²SCAN", "program": "dft", "known_error": "In our tests on 21 metals, its reflectance near 633 nm missed the measured one by 4 percentage points in the median, but by 19 to 28 in copper, TiN and AuAl₂, and in an earlier test by 38 in VN."}, "notes": ["The spectrum is that of independent particles, without local fields or spin–orbit coupling. The free electrons' damping isn't calculated, but taken as 0.1 eV. The transitions between bands are smeared by 0.1 eV, and their lifetimes, which would smooth peaks and dips, are left out.", "A reflectance is a flat surface's at normal incidence, and the colour is that of its mirror reflection in daylight. They and ε are means over polarisations. The film is free-standing and has that mean ε, and the sunlight is AM1.5G. The sphere is far smaller than the wavelength, and a value for a range is a mean over photon energy. The dip is the lowest clear local minimum from 390 to 750 nm, and its place is only rough.", "The lowest plasmon is taken as the first energy at which ε₁ rises through zero with an ε₂ under 2, or under 5 if that zero is sharp. The strongest peak of energy loss can lie far higher. Over 8 eV ε₁ often grazes zero, so the plasmon can be many eV wide, and another zero could have counted. Its energy hasn't been tested against measurement."], "values": {"unscreened_plasma_energy_of_free_electrons_eV": 3.99, "least_unscreened_plasma_energy_over_polarisations_eV": 2.42, "polarisation_of_plasmon_and_onset": "along c", "lowest_plasmon_eV": 9.21, "interband_onset_eV": null, "reflectance_percent": {"450 nm": 45, "550 nm": 42, "633 nm": 54, "650 nm": 56}, "permittivity_at_633_nm": {"ε1": -3.2, "ε2": 14}, "dip_in_reflectance": {"wavelength_nm": 520, "reflectance_percent": 41}, "interband_ε2": {"0.5 eV": 90, "0.75 eV": 44, "1 eV": 51, "1.25 eV": 32, "1.5 eV": 20, "2 eV": 14, "3 eV": 16, "5 eV": 10}, "plasmonic_quality_−ε1/ε2_at_633_nm": 0.22, "colour_CIELAB": {"L*": 73, "a*": 8, "b*": 0, "C*": 8}, "sunlight_absorbed_by_an_opaque_piece_percent": 40, "daylight_through_a_10_nm_film_percent": 34, "width_of_hyperbolic_range_eV": 0.0, "absorption_of_a_small_sphere_in_water_um2_per_um3": {"400 to 700 nm": 15, "700 to 1350 nm": 5.4}, "mean_interband_ε2_from_800_to_2500_nm": 44}, "structure": {"cell": {"a": 9.284, "c": 3.024}, "sites": [["Sc", "4g", 0.1738, 0.6738, 0], ["Ru", "2c", 0, 0.5, 0.5], ["Ru", "8j", 0.0718, 0.2147, 0.5], ["Zn", "2a", 0, 0, 0], ["B", "4g", 0.3737, 0.8737, 0]], "relaxed_in": "r²SCAN", "starting_structure": "a calculated one from the Alexandria database"}, "ground_state": {"method": "r²SCAN", "program": "dft", "energy_above_hull_meV_per_atom": 20, "magnetic_order": "none"}, "notes_on_the_results": {"notes": ["The free electrons' plasma energy is 3.99 eV (2.4 across c and 6.0 along c). The plasmon is given for light polarised along c, where the crystal conducts best. That polarisation's ε₁ first rises through zero at 1.65 eV, but with an ε₂ of 13 that is too damped to count as a plasmon. The lowest zero that is sharp, or has little loss, is the plasmon at 9.21 eV.", "Up to 8 eV, the mean ε₂ of the transitions between bands has a local peak of 18 at 3.3 eV. For light polarised along c, the ε₂ of the transitions between bands is already over 1 at 0.3 eV, the lowest energy that is looked at, so no onset is given. A clear window, in which it stays under 1 just above the plasmon, is looked for only where the plasmon lies under 5 eV.", "At 633 nm, depending on the polarisation, it reflects 55% across c and 51% along c, a contrast of 4 points.", "Between 0.5 and 5 eV, a small sphere of it in water absorbs with its most prominent peak at 2.16 eV, where its cross-section for each volume is 17 μm² per μm³ and ε is −0.05 + 11i for the polarisation that absorbs most. By 5 eV that cross-section has risen further, to 49. The sphere's plasmon needs ε₁ near −3.5 and a small ε₂.", "From 3.61 eV to 4.32 eV, ε₁ is negative for one polarisation and positive for another, and that is the widest of several such stretches. But to count as hyperbolic it has to be larger in size than ε₂ in both, and no such range is 0.05 eV wide. Within that stretch it comes nearest at 3.80 eV, where ε is 1.0 + 14i across c and −2.4 + 17i along c."]}, "run_times": {"this_property": ["r²SCAN single point with independent-particle optics (20 atoms, 224 k-points, 112-point k-mesh for the optics, 275 bands, k·p interpolation between the k-points): 7.9 min on 4 vCPUs (Intel Xeon)."]}}